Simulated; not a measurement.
{"formula": "KPt(PO4)2", "space_group": "P-3", "property": "magnetic ground state among collinear orders", "method": {"name": "r²SCAN", "program": "dft", "known_error": "On oxides and halides that come out as metals without a U in our tests, it told rightly whether a magnet has a net moment or is an antiferromagnet in 25 of 44, and gave moments to 32 of 38 that have no magnetic order. Its competing phases and elements may have used any of our builds. Put on one zero, their energies agreed within 0.13 meV per atom in nine of ten, but about one magnetic run in fifty ended in another state."}, "notes": ["The moments are spins alone, and a site's is that within a sphere whose radius is about 0.4 of its atom's shortest bond.", "A label such as O1 counts that element's sites, in the structure's order.", "The values with spin–orbit coupling rest on a further run, with no atom moved and the spins started along c. All the others leave it out.", "Without a U, r²SCAN can turn an insulating oxide or halide with moments into a metal.", "r²SCAN can give a metal moments that are too large, or that the real one lacks, and can choose the wrong order."], "caution": "Some of these results are doubtful; see the notes after them.", "structure": {"cell": {"a": 4.737, "c": 8.434}, "sites": [["K", "1a", 0, 0, 0], ["Pt", "1b", 0, 0, 0.5], ["P", "2d", "1/3", "2/3", 0.2972], ["O", "2d", "1/3", "2/3", 0.1204], ["O", "6g", 0.0343, 0.3482, 0.3607]], "relaxed_in": "r²SCAN", "starting_structure": "a calculated one from the Alexandria database"}, "values": {"magnetic_order": "ferromagnetic", "kind_of_order_is_decided_in_this_method": false, "net_moment_μB_per_formula_unit": 0.99, "magnetisation_T": 0.071, "site_moments_μB": {"Pt": 0.23, "O1": 0.08, "O2": 0.07}, "spin_polarisation_at_fermi_level_percent": -65, "whole_band_gap_of_the_insulating_spin_eV": 2.93, "with_spin_orbit": {"sizes_of_spin_moments_μB": {"Pt": 0.15}, "net_spin_moment_μB_per_formula_unit": 0.65}, "without_it_on_the_same_k_points": {"sizes_of_spin_moments_μB": {"Pt": 0.23}, "net_spin_moment_μB_per_formula_unit": 1.0}, "list_of_orders": [{"order": "parallel spins", "energy_meV_per_magnetic_atom": 0}, {"order": "spins opposed in none of the Pt–Pt pairs at 4.74 Å and all at 8.43 Å", "energy_meV_per_magnetic_atom": 0.5}, {"order": "spins opposed in 2/3 of the Pt–Pt pairs at 4.74 Å and none at 8.43 Å", "energy_meV_per_magnetic_atom": 2.7}, {"order": "spins opposed in 2/3 of the Pt–Pt pairs at 4.74 Å and all at 8.43 Å", "energy_meV_per_magnetic_atom": 2.8}]}, "ground_state": {"method": "r²SCAN", "program": "dft", "energy_above_hull_meV_per_atom": 53}, "notes_on_the_results": {"notes": ["By their coarse meshes of k-points, the list's energies can be several meV off.", "The polarisation is averaged over about 0.1 eV, and is negative since it favours the minority spin.", "The magnetic order is undecided, since the lowest states are too close to rank with confidence. One of them has opposed spins and no net moment, and the values are for another.", "This is the lowest state found from seven collinear starts. The list's distances and energies, per Pt, are from rougher runs with fewer k-points, on the structure relaxed from parallel spins. The list leaves out the state without moments, which lies at +36.", "The Pt ions lie on a symmetry axis and, by a rough count from the net moment, may have their d level partly filled. Uniform strains that split it led to no clearly lower state, but no run started from a Jahn–Teller distortion that alternates from ion to ion. So r²SCAN could have missed a gap that needs such a distortion, or an order of the orbitals or charges.", "The ground state's Fermi level lies about 0.3 eV below a gap of about 2.5 eV, with 1 hole between them for every 12 atoms. It is a half-metal, with its gap in the majority spin. The polarisation's average reaches an edge of that gap, so the polarisation isn't a half-metal's 100% in the other spin, and the crystal may only be near one.", "Spin–orbit coupling takes the ground state's density of states at the Fermi level from 0.25 to 0.16 per eV per atom."]}}